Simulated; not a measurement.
{"formula": "C12H20O4", "space_group": "P2_1", "property": "relaxed structure and formation energy", "method": {"name": "r²SCAN+rVV10", "program": "dft", "known_error": "On molecular and organic crystals with hydrogen in our tests, none with a Hubbard U, it put 14 formation energies 0.1 eV per atom below their measured enthalpies, and made volumes 5% too small, on average. Its competing phases and elements may have used any of our builds. Put on one zero, their energies agreed within 0.13 meV per atom in nine of ten, but about one magnetic run in fifty ended in another state."}, "notes": ["A learned potential took the relaxation's first steps, and DFT finished it. No distortion of lower symmetry was looked for, except any that an order of spins or orbitals brings, so the crystal may be unstable against one.", "The hull is built from a list of measured and predicted phases of these elements, in the same method. Most of those were relaxed by a learned potential and then loosely by DFT, which in a few left the potential's cell as it was.", "The formation energy leaves out zero-point energy, which matters with so much hydrogen.", "The cohesive energy is relative to free atoms, and not to free molecules.", "An organic compound can lie far above the hull and still keep, since its bonds change only over high barriers.", "The groups are judged by their atoms' distances, and leave out bonds to metals.", "A label such as C1 counts that element's sites, in the structure's order.", "The formation energy is relative to graphite, H₂ molecules and O₂ molecules.", "Our list of phases has no other structure of this formula, so none was compared.", "In a crystal of molecules, the gap in r²SCAN+rVV10 was typically 35 to 45% narrower than by G₀W₀ in our tests."], "values": {"formation_energy_eV_per_atom": -0.315, "energy_above_hull_meV_per_atom": 148, "cohesive_energy_eV_per_atom": 4.5, "band_gap_eV": 5.4, "gap_is_direct": false, "least_direct_gap_eV": 5.49, "density_g_per_cm3": 1.41, "volume_Å3_per_atom": 7.46, "magnetic_order": "none", "covalent_groups_of_non_metals_per_formula_unit": {"C12H20O4": 1}, "dimensions_of_bonding": 0, "is_polar": true, "nearest_neighbours_Å": {"H–O": 0.98, "C–H": 1.09, "C–O": 1.42}, "neighbours": {"C1, C2, C3, C6, C8 and C9": "1 H at 1.10 Å, 1 O at 1.42 to 1.43 Å and 2 C at 1.51 to 1.53 Å", "C4, C5, C10 and C11": "2 H at 1.09 to 1.10 Å (107 to 108° apart) and 2 C at 1.51 to 1.53 Å (C–C–C 107 to 110°)", "C7": "3 H at 1.09 Å and 1 C at 1.51 Å", "C12": "2 H at 1.09 and 1.10 Å (108° apart), 1 O at 1.43 Å and 1 C at 1.52 Å (O–C–C 112°)", "H1, H3, H4, H5, H6, H7, H8, H9, H10, H11, H12, H13, H14, H15, H16, H17, H18, H19 and H20": "1 C at 1.09 to 1.10 Å", "H2": "1 O at 0.98 Å, facing 1 O at 1.85 Å (O–H···O 175°)", "O1, O3 and O4": "2 C at 1.42 to 1.43 Å (112° apart)", "O2": "1 H at 0.98 Å and 1 C at 1.43 Å"}, "lowest_mixture_of_other_formulas": [{"formula": "CH4", "space_group": "I-43m", "share_of_atoms": 0.417, "formation_energy_eV_per_atom": -0.258, "structure_is_from": "the Materials Project"}, {"formula": "H2O", "space_group": "R-3", "share_of_atoms": 0.333, "formation_energy_eV_per_atom": -1.067, "structure_is_from": "the Materials Project"}, {"formula": "C", "share_of_atoms": 0.25}], "energy_above_that_mixture_meV_per_atom": 148}, "structure": {"cell": {"a": 10.313, "b": 5.06, "c": 11.112, "beta": 112.23}, "sites": [["C", "2a", 0.0004, 0, 0.1747], ["C", "2a", 0.0396, 0.2245, 0.7944], ["C", "2a", 0.1419, 0.7317, 0.4141], ["C", "2a", 0.1551, 0.0534, 0.251], ["C", "2a", 0.1752, 0.6809, 0.5568], ["C", "2a", 0.1867, 0.0109, 0.394], ["C", "2a", 0.1939, 0.1687, 0.8633], ["C", "2a", 0.3305, 0.7306, 0.6281], ["C", "2a", 0.3676, 0.0118, 0.6021], ["C", "2a", 0.4422, 0.5093, 0.1817], ["C", "2a", 0.4776, 0.5607, 0.3262], ["C", "2a", 0.4893, 0.233, 0.1626], ["H", "2a", 0.0229, 0.5796, 0.1767], ["H", "2a", 0.0105, 0.6891, 0.9835], ["H", "2a", 0.064, 0.6438, 0.7984], ["H", "2a", 0.1159, 0.8193, 0.5922], ["H", "2a", 0.1258, 0.1506, 0.4281], ["H", "2a", 0.1466, 0.4803, 0.5735], ["H", "2a", 0.1833, 0.2535, 0.2322], ["H", "2a", 0.2004, 0.5913, 0.3775], ["H", "2a", 0.2171, 0.9143, 0.2188], ["H", "2a", 0.2222, -0.0204, 0.8329], ["H", "2a", 0.2197, 0.1628, 0.9679], ["H", "2a", 0.2557, 0.3245, 0.8422], ["H", "2a", 0.3062, 0.1499, 0.6363], ["H", "2a", 0.3296, 0.5292, 0.1253], ["H", "2a", 0.392, 0.5937, 0.5932], ["H", "2a", 0.4201, 0.4235, 0.3644], ["H", "2a", 0.4275, 0.0855, 0.1907], ["H", "2a", 0.4503, 0.761, 0.3448], ["H", "2a", 0.4753, 0.1974, 0.0615], ["H", "2a", 0.4958, 0.6544, 0.1436], ["O", "2a", 0.0043, 0.1991, 0.6576], ["O", "2a", 0.0326, 0.5112, 0.9621], ["O", "2a", 0.3322, 0.0496, 0.4659], ["O", "2a", 0.3654, 0.6905, 0.7635]], "relaxed_in": "r²SCAN+rVV10", "before_relaxation": {"source": "a measured one from the Crystallography Open Database", "space_group": "P2_1", "cell": {"a": 10.493, "b": 5.176, "c": 11.289, "beta": 112.41}, "sites": [["C", "2a", 0.0032, 0, 0.1757], ["C", "2a", 0.0381, 0.232, 0.7922], ["C", "2a", 0.142, 0.7393, 0.4144], ["C", "2a", 0.1561, 0.0526, 0.2527], ["C", "2a", 0.1745, 0.6916, 0.5554], ["C", "2a", 0.187, 0.012, 0.3937], ["C", "2a", 0.1914, 0.1814, 0.8588], ["C", "2a", 0.3284, 0.7387, 0.6263], ["C", "2a", 0.3664, 0.0128, 0.5994], ["C", "2a", 0.4442, 0.5087, 0.1869], ["C", "2a", 0.4803, 0.5584, 0.3299], ["C", "2a", 0.4931, 0.2399, 0.167], ["H", "2a", 0.0135, 0.5972, 0.1807], ["H", "2a", 0.0149, 0.6486, 0.9791], ["H", "2a", 0.0534, 0.635, 0.8036], ["H", "2a", 0.1207, 0.8107, 0.5871], ["H", "2a", 0.1346, 0.1418, 0.4229], ["H", "2a", 0.1509, 0.5118, 0.569], ["H", "2a", 0.1788, 0.2323, 0.238], ["H", "2a", 0.1926, 0.6098, 0.383], ["H", "2a", 0.2131, 0.9342, 0.2245], ["H", "2a", 0.2138, 0.014, 0.8311], ["H", "2a", 0.2164, 0.1794, 0.9518], ["H", "2a", 0.2429, 0.3182, 0.8366], ["H", "2a", 0.314, 0.1409, 0.6295], ["H", "2a", 0.3432, 0.522, 0.14], ["H", "2a", 0.381, 0.6106, 0.5964], ["H", "2a", 0.4271, 0.4402, 0.3627], ["H", "2a", 0.4404, 0.1078, 0.1929], ["H", "2a", 0.4567, 0.7384, 0.3432], ["H", "2a", 0.4741, 0.2149, 0.0749], ["H", "2a", 0.4887, 0.641, 0.1523], ["O", "2a", 0.003, 0.2107, 0.6567], ["O", "2a", 0.0272, 0.5024, 0.9591], ["O", "2a", 0.3314, 0.0469, 0.4647], ["O", "2a", 0.3624, 0.704, 0.7603]]}}, "measured": ["Measured at 100 K: a = 10.493 Å, b = 5.176 Å, c = 11.289 Å and β = 112.41° (Journal of the American Chemical Society, 2009; COD 4104396). The relaxed volume is 5.3% smaller. In the measured cell, the relaxed fractional coordinates put every atom but H within 0.09 Å of its measured place, and every H within 0.25 Å. A measured place of H is often rough, above all where it was found with X-rays, which hardly see H and put it too near the atom that it is bonded to."], "notes_on_the_results": {"notes": ["Its volume ends 5% smaller than in the measured structure from which it began. The calculation leaves out thermal and zero-point expansion.", "The strongest bonds, judged by their lengths, form separate C₁₂H₂₀O₄ groups, and the shortest contact between those is H–O at 1.85 Å. Between atoms other than H it is O–O at 2.83 Å.", "No moments survive from a start with parallel spins.", "The band gap is indirect, from Γ to a point near k = (0.47, 0, −0.36). The least direct gap lies at Γ. Here k is in the reciprocal axes of the conventional cell."]}, "run_times": {"relaxation_and_ground_state": ["The learned potential PET-MAD, first guess at the structure, which DFT may not use (72 atoms): 29 s on 4 vCPUs (Intel Xeon).", "r²SCAN+rVV10 single point (72 atoms, 24 k-points, spin-polarised): 19 s on 16 vCPUs (AMD EPYC).", "r²SCAN+rVV10 relaxation, 2 runs (72 atoms): 26 s (80 k-points, 2 steps) and 37 s (24 k-points, 9 steps) on 16 vCPUs (AMD EPYC).", "r²SCAN+rVV10 single point with band energies, 2 runs (72 atoms, 24 k-points): 13 s (bands at 10 k-points) and 20 s (bands at 56 k-points) on 16 vCPUs (AMD EPYC).", "Together these used 33 vCPU-minutes."]}}